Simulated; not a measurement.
{"formula": "Pt5ZnTe", "space_group": "P4/mmm", "property": "electric field gradients and quadrupole couplings", "method": {"name": "r²SCAN", "program": "dft", "known_error": "These runs use's own PAW data, which differ from the ground state's."}, "notes": ["The gradients are for atoms at rest. Vzz is the tensor's principal value of largest size. A coupling is the size of eQVzz/h, for the isotope's tabulated quadrupole moment Q (Stone, IAEA, INDC(NDS)-0833, 2021). A site's number counts its element's sites in the structure's order.", "Spin–orbit coupling is left out, which can move the gradients at and beside Pt and Te. In our tests it moved some heavy elements' by next to nothing, and Bi's in Bi₂Se₃ by over half."], "caution": "Some of these results are doubtful; see the notes after them.", "structure": {"cell": {"a": 3.962, "c": 7.51}, "sites": [["Pt", "1a", 0, 0, 0], ["Pt", "4i", 0, 0.5, 0.2548], ["Zn", "1c", 0.5, 0.5, 0], ["Te", "1b", 0, 0, 0.5]], "relaxed_in": "r²SCAN", "starting_structure": "a calculated one from the Open Quantum Materials Database"}, "values": {"sites": {"Pt1": {"Vzz_1e21_V_per_m2": -6.94, "asymmetry": 0.0, "Vzz_axis": "along c"}, "Pt2": {"Vzz_1e21_V_per_m2": 12.3, "asymmetry": 0.45, "Vzz_axis": "along c"}, "Zn": {"Vzz_1e21_V_per_m2": -0.5, "asymmetry": 0.0, "isotope": "67Zn", "quadrupole_coupling_size_MHz": 1.46, "highest_NQR_line_MHz": 0.439}, "Te": {"Vzz_1e21_V_per_m2": 2.88, "asymmetry": 0.0}}}, "ground_state": {"method": "r²SCAN", "program": "dft", "energy_above_hull_meV_per_atom": 47, "magnetic_order": "none"}, "notes_on_the_results": {"notes": ["By Löwdin's projections in the DFT code, Pt1's d orbitals hold 9.11 electrons, and dxy + dx²−y² − (dxz + dyz)/2 − dz² is +0.06, with z along the axis of Vzz; Pt2's d orbitals hold 9.13 electrons, and dxy + dx²−y² − (dxz + dyz)/2 − dz² is 0.00, with z along the axis of Vzz. These counts move charge from anions to cations, so they compare only between sites with like neighbours, and to about 0.03 electron. A positive imbalance makes Vzz more positive, but uneven p orbitals, which aren't counted, often outweigh it.", "The gradient at Pt1 and Pt2 is what is left of large parts that cancel.", "At Zn and Te, a coarser mesh of k-points may change the gradient by up to a quarter, or by 0.04 × 10²¹ V/m² where it is small.", "We haven't compared a gradient at Pt1 and Pt2 with measurement, so the known error doesn't cover it."]}, "run_times": {"this_property": ["r²SCAN single point with electric field gradients (7 atoms, 3,388 k-points): 62 s on 4 vCPUs (Intel Xeon).", "r²SCAN single point with electric field gradients on a coarser k-mesh as a check (7 atoms, 1,536 k-points): 32 s on 4 vCPUs (Intel Xeon).", "r²SCAN single point (7 atoms, 810 k-points): 18 s on 4 vCPUs (AMD EPYC).", "Together these used 7.5 vCPU-minutes."]}}